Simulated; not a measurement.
{"formula": "Cr(OH)3", "space_group": "R-3", "property": "Bader charges", "method": {"name": "r²SCAN+U (U = 1 eV on Cr), with Bader's analysis of the density", "program": "our DFT code", "known_error": "In our tests on over 100 crystals, our DFT code's and VASP's mean charges of an element differed by 0.01 e in the median, and by about 0.3 e at most, in perchlorates, where our DFT code's match a calculation with all the electrons."}, "notes": ["A Bader charge is not an oxidation state: in a salt it's usually smaller, and in an alloy it also counts how the atoms share the space.", "Our own script averages the atoms' charges, and gives any maximum of the density on a bond between two like atoms of a non-metal or metalloid to those atoms.", "The remaining notes are on the crystal's structure and ground state.", "In our tests on oxides, the gap in r²SCAN with a U missed measured ones by 0.5 eV on average, and was about as often too wide as too narrow.", "r²SCAN+U can choose the wrong magnetic order, or give one to a crystal that really has none."], "values": {"mean_charges_e": {"Cr": 1.93, "O": -1.26, "H": 0.62}, "mean_basin_volumes_Å3": {"Cr": 7.8, "O": 13.1, "H": 1.5}}, "structure": {"cell": {"a": 10.528, "c": 6.49}, "sites": [["Cr", "3a", 0, 0, 0], ["Cr", "9e", 0.5, 0, 0], ["O", "18f", 0.013, 0.1654, 0.1684], ["O", "18f", 0.0438, 0.2646, 0.5898], ["H", "18f", 0.0287, 0.7894, 0.9226], ["H", "18f", 0.0862, 0.215, 0.6711]], "relaxed_in": "r²SCAN+U (U = 1 eV on Cr)", "starting_structure": "a guess, made by putting other elements into another crystal's structure, and relaxing or resizing it with learned potentials"}, "ground_state": {"method": "r²SCAN+U", "program": "our DFT code", "energy_above_hull_meV_per_atom": 0, "magnetic_order": "ferromagnetic"}, "run_times": {"this_property": ["Our DFT code, r²SCAN+U single point with Bader charges (28 atoms, 256 k-points, spin-polarised): 29 s on 16 vCPUs (Intel Xeon)."]}}